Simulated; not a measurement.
{"formula": "Hf2NbRh", "space_group": "P4/mmm", "property": "magnetic moments under pressure", "method": {"name": "r²SCAN, from cells of slightly less and more volume with the shape and atoms relaxed, at 0 K", "program": "dft", "known_error": "In our tests of r²SCAN on three strongly magnetic metals, the net moment's fall with pressure was within 12% of the measured one in two of them, but three times too small in YFe₂, and in 29 crystals whose d ln m/d ln V was 1 or more, another meta-GGA found no magnetic order in half, and typically differed by a factor of two in the rest."}, "notes": ["The values leave out spin–orbit coupling."], "caution": "The crystal's structure or ground state is in some doubt; see the notes after the results.", "structure": {"cell": {"a": 3.273, "c": 6.895}, "sites": [["Hf", "2g", 0, 0, 0.2645], ["Nb", "1c", 0.5, 0.5, 0], ["Rh", "1d", 0.5, 0.5, 0.5]], "relaxed_in": "r²SCAN", "starting_structure": "a calculated one from the Alexandria database"}, "values": {"log_moment_slope_with_log_volume": 17.9, "hydrostatic_bulk_modulus_GPa": 157}, "ground_state": {"method": "r²SCAN", "program": "dft", "energy_above_hull_meV_per_atom": 32, "magnetic_order": "antiferromagnetic", "kind_of_order_is_decided_in_this_method": false}, "notes_on_the_results": {"notes": ["With 2% less and more volume (steps of 0.02 in ln V), and the shape and atoms relaxed, in the same magnetic order, the pressure changes by +3.26 and −3.03 GPa, which is a bulk modulus of 157 GPa. Each 1% of volume changes a by 0.30% and c by 0.39%.", "The integral of the spin density's size, which is 0.07 μB per atom, changes by −38.63% when squeezed and by +33.15% when stretched, so d ln m/d ln V is 17.95.", "The remaining notes are on the crystal's structure and ground state.", "The magnetic order is undecided, since the lowest states are too close to rank with confidence. DFT often gives a metal weak moments that the real one lacks, so this one's may not be real."]}, "run_times": {"this_property": ["r²SCAN relaxation in a fixed cell, 5 runs (8 atoms, 640 k-points, spin-polarised): from 31 s to 49 s (both of those: 2 steps) on 16 vCPUs (Intel Xeon), summing to 3.1 min."]}}